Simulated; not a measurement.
{"step": "SiHF* → SiH* + F*", "face": "NiSi(010)", "about": "Part of a network of reactions for the thermal atomic layer deposition of NiSi on itself. The slab was cut from the crystal at rev-vdW-DF2's lattice (a = 5.156, b = 3.364, c = 5.600 Å), and is 6.7 Å thick, with its lowest 40% of atoms held and Ni and Si outermost. In rev-vdW-DF2 its surface energy is 16% above that of the lowest face that was tried, (111), at chemical potentials midway between those of the film's equilibria with its two neighbouring solids. In rev-vdW-DF2's tests of this slab with Cl, CO and an adatom, a finer k-mesh than the energies' moved an energy of adsorption by up to 0.01 eV (0.9%), a wider cell (where the site was the same) by 0.05 eV (3.9%), and more held layers by 0.03 eV (2.3%), where the percentages are of those energies' mean size. Large adsorbates in the wide cell also shift the top atoms sideways, by up to 0.5 Å, which those tests don't cover. ", "method": "Plane-wave PAW DFT in our DFT code. rev-vdW-DF2 made the structures and vibrations, from starts that learned potentials proposed, and r²SCAN+rVV10, optB88-vdW and RPBE are single points on those structures. optB88-vdW is close kin to rev-vdW-DF2, so their agreement shows little, and RPBE has no dispersion, so it binds large fragments too weakly. A star marks what is adsorbed. Each fragment is alone in its cell on a clean face, where a film that grows is crowded and rough. Energies are electronic, with no zero-point energy unless they say so. The slab is Ni40Si40, with its lowest 32 atoms held, in a cell of 1.16 nm² by 22.5 Å, with a dipole correction. Its k-mesh is 2×2 shifted for structures and 3×3 shifted for energies, which are extrapolated from a Gaussian smearing of 0.2 eV. Each energy had a search for lower electronic states. rev-vdW-DF2's also tested for a magnet, and the other methods have spin only where it found one. Wavenumbers are with the slab held still, so by the reduced mass the stretch of a bond to one of its atoms is too low, by up to about half where that atom is much the lighter. Reactants and products are each at their lowest found, and apart, from runs that aren't among those timed here. Atoms count as bonded within 1.22 times the sum of their covalent radii plus 0.1 Å, and hollows of different stacking aren't told apart.", "search": "The learned potential PET-MAD began 18 scans and 40 guesses with the bonds half made, and refined the lowest, which it also tried at 24 other places. Another learned potential climbed from 32 copies of the lowest tops. A second search began from a low pose of SiHF* that DFT had relaxed, and DFT also tried pulling that apart. DFT tried 3 of the lowest paths, and a lower one may exist. Moves between sites and conformers are taken to be faster than the step. One calculator jumped between all these structures, which is the likely cause of any warning on its trajectory's energy.", "known_errors": ["Against 15 barriers of small molecules on Ru, Rh, Ir and NiAl, derived from measurements (three are those of functionals that match molecular beams, one of them RPBE), the mean absolute error was 0.41 eV (46% of the mean size) in rev-vdW-DF2, 0.50 (55%) in r²SCAN+rVV10, 0.35 (39%) in optB88-vdW and 0.16 (18%) in RPBE. On average rev-vdW-DF2 put the 7 from the gas 0.56 eV (77%) too low, the 5 splittings on the surface 0.29 eV (31%) too low and the 3 recombinations 0.28 eV (22%) too high. In rev-vdW-DF2, 29 differences between them of over 0.2 eV (0.87 on average) were 58% off, and 86% had the right sign. So rev-vdW-DF2 missed our pass mark (0.2 eV and 25%, with differences under 50% off and 85% right in sign). RPBE met it. Trends between faces are barely tested. No measured case had a halogen, a precursor or a large ligand, or was on Mo or a silicide.", "A random 162 steps were searched again on PET-MAD alone, about three times as hard and from another seed. In rev-vdW-DF2 its top was over 0.1 eV lower (about 14% of a typical barrier) in 24, and that much higher in 11. Only 10 of the lower ones were converged saddles that lead to the products, and those were at most 0.5 eV lower.", "As a test of the program alone, VASP made r²SCAN+rVV10 single points on the same structures for 1099 steps of smaller fragments without spin. Its barriers differed from our DFT code's by a mean 0.004 eV (0.6% of their mean size), and by at most 0.03."], "outcome": "On the lowest proposed path DFT found no saddle, and its start relaxed straight to the products. The top is no stationary point: DFT relaxed it with its reacting coordinates held where PET-MAD's path was highest, and with springs on any other bond within the adsorbate that was about to part.", "top_above_the_reactants_eV": {"rev-vdW-DF2": 0.42, "r²SCAN+rVV10": 0.5, "optB88-vdW": 0.4, "RPBE": 0.53, "range": "0.13 eV, 28% of their mean size (0.10 eV without RPBE)"}, "reaction_energy_eV": {"rev-vdW-DF2": -0.18, "r²SCAN+rVV10": -0.16, "optB88-vdW": -0.19, "RPBE": -0.16, "range": "0.03 eV, 17% of their mean size (0.03 eV without RPBE)", "signs": "agree"}, "rates": {"about": "By transition-state theory, at kT/h over the highest in free energy of the top and the two sides, with no tunnelling, diffusion or count of equivalent paths. Where two fragments meet, a constant is per site, and is to be multiplied by both coverages. The adsorbate's atoms vibrate harmonically on a rigid slab, with imaginary modes and those under 50 cm⁻¹ raised to that, which understates the entropy of what is loosely bound.", "°C": [200, 300, 400], "forward": {"rev-vdW-DF2_zero_point_change_to_the_top_eV": -0.02, "rev-vdW-DF2_prefactor_over_the_top_at_300_°C_per_s": "2.6e+12", "log10_rate_constant_per_s": {"rev-vdW-DF2": [8.1, 8.9, 9.4], "r²SCAN+rVV10": [7.2, 8.2, 8.8], "optB88-vdW": [8.3, 9.1, 9.6], "RPBE": [6.9, 7.9, 8.6], "range": [1.4, 1.2, 1.0], "range_without_RPBE": [1.1, 0.9, 0.8]}}, "backward": {"rev-vdW-DF2_zero_point_change_to_the_top_eV": 0.01, "rev-vdW-DF2_prefactor_over_the_top_at_300_°C_per_s": "2.5e+12", "log10_rate_constant_per_s": {"rev-vdW-DF2": [5.9, 7.1, 7.8], "r²SCAN+rVV10": [5.3, 6.5, 7.4], "optB88-vdW": [6.0, 7.1, 7.9], "RPBE": [4.9, 6.2, 7.2], "range": [1.1, 0.9, 0.7], "range_without_RPBE": [0.7, 0.6, 0.5]}}}, "in_rev-vdW-DF2": {"apart": {"SiHF*": "Si to 1 Ni and 2 Si; H to 1 Ni", "F*": "F to 1 Si", "SiH*": "Si to 2 Ni and 2 Si"}, "along_the_path": {"top": {"eV_against_the_top_on_the_structures_mesh": 0.0, "parting_F1–Si2_Å": 1.79, "bonded": "F to 1 Si; Si to 1 Ni and 2 Si"}, "after": {"eV_against_the_top_on_the_structures_mesh": -0.67, "parting_F1–Si2_Å": 3.32, "bonded": "F to 1 Si; Si to 2 Ni and 2 Si"}}, "at_the_top": {"bonds_to_the_slab_Å": {"F1–Si(s)": [1.95], "Si2–Ni(s)": [2.26], "Si2–Si(s)": [2.35, 2.63]}, "own_bonds_Å": {"F1–Si2": 1.79, "Si2–H3": 1.5}, "bader_charge_e": -0.2, "bader_charges_e": {"F1": -0.91, "Si2": 1.32, "H3": -0.61}, "work_function_eV": {"clean": 5.01, "with_it": 4.91}, "d_band_centre_of_the_bonded_atoms_when_clean_eV": -1.77, "largest_move_of_a_slab_atom_Å": 0.17, "wavenumbers_cm-1": "106 159 172 286 300 519 543 718 2099", "structure_Å": "F1 0.00 0.00 1.65; Si2 0.50 1.70 1.45; H3 0.59 2.05 2.90; Si(s) 0.84 -0.42 -0.06; Si(s) -1.31 2.35 0.09; Ni(s) 2.17 1.39 -0.03"}}, "notes": ["Another path has a saddle in rev-vdW-DF2, at +0.68 eV from this top."], "run_times": ["a search for a fragment's poses with the learned potential PET-MAD (83 atoms): 143 s on 16 vCPUs (AMD EPYC).", "a search for a step's saddles with the learned potential PET-MAD, 2 runs (83 atoms): 968 to 1,674 s each on 16 vCPUs (Intel Xeon).", "rev-vdW-DF2 search for a saddle and its ends in our DFT code, with the learned potential PET-MAD choosing the steps, 4 runs (83 atoms): 356 to 1,883 s each on 16 vCPUs (AMD EPYC, Intel Xeon).", "rev-vdW-DF2 relaxation of a slab in our DFT code (80 atoms): 40 s on 16 vCPUs (Intel Xeon).", "rev-vdW-DF2 single point on a slab in our DFT code, with a search for lower electronic states, 3 runs (80 to 83 atoms): 25 to 454 s each on 16 vCPUs (AMD EPYC, Intel Xeon).", "r²SCAN+rVV10 single point on a slab in our DFT code, with a search for lower electronic states, 2 runs (80 to 83 atoms): 152 to 243 s each on 16 vCPUs (AMD EPYC, Intel Xeon).", "optB88-vdW single point on a slab in our DFT code, with a search for lower electronic states, 2 runs (80 to 83 atoms): 43 to 48 s each on 16 vCPUs (AMD EPYC, Intel Xeon).", "RPBE single point on a slab in our DFT code, with a search for lower electronic states, 2 runs (80 to 83 atoms): 28 to 32 s each on 16 vCPUs (AMD EPYC).", "searches for saddles and their ends with a learned potential, and not DFT (83 atoms): 21 s on one shared H100.", "rev-vdW-DF2 force constants of an adsorbate by finite differences in our DFT code (83 atoms): 1,069 s on 16 vCPUs (Intel Xeon)."]}